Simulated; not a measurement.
{"formula": "HgGeTeO6", "space_group": "P312", "property": "relaxed structure and formation energy", "method": {"name": "r²SCAN", "program": "our DFT code", "known_error": "On oxides and halides in our tests, it missed measured formation enthalpies by 0.07 eV per atom and volumes by 1% on average. Its competing phases and elements may have used any of our builds. Put on one zero, their energies agreed within 0.13 meV per atom in nine of ten, but about one magnetic run in fifty ended in another state."}, "notes": ["A learned potential took the relaxation's first steps, and DFT finished it. No distortion of lower symmetry was looked for, except any that an order of spins or orbitals brings, so the crystal may be unstable against one.", "The values with spin–orbit coupling rest on a further run, with no atom moved. All the others leave it out. In our tests on six compounds, our DFT code and VASP differed by 0.01 eV per atom on average in the coupling's effect on the formation energy.", "The hull is built from a list of measured and predicted phases of these elements, in the same method. Most of those were relaxed by a learned potential and then loosely by DFT, which in a few left the potential's cell as it was.", "The gap in r²SCAN is typically 20 to 30% too narrow, by our tests."], "values": {"formation_energy_eV_per_atom": -1.174, "energy_above_hull_meV_per_atom": 0, "cohesive_energy_eV_per_atom": 3.8, "band_gap_eV": 1.31, "gap_is_direct": false, "least_direct_gap_eV": 2.07, "density_g_per_cm3": 7.4, "volume_Å3_per_atom": 12.39, "magnetic_order": "none", "formation_energy_with_spin_orbit_eV_per_atom": -1.16, "band_gap_with_spin_orbit_eV": 1.25, "least_direct_gap_with_spin_orbit_eV": 2.0, "dimensions_of_bonding": 3, "is_polar": false, "nearest_neighbours_Å": {"Ge–O": 1.9, "Te–O": 1.93, "Hg–O": 2.39}, "neighbours": {"Hg": "6 O at 2.39 Å [HgO₆ octahedron]", "Ge": "6 O at 1.90 Å [GeO₆ octahedron, angles 81 to 96°]", "Te": "6 O at 1.93 Å [TeO₆ octahedron, angles 79 to 96°]", "O": "1 Ge at 1.90 Å, 1 Te at 1.93 Å (Ge–O–Te 100°) and 1 Hg at 2.39 Å"}, "shortest_distances_of_other_pairs_Å": {"Hg–Ge": 3.85}, "lowest_mixture_of_other_formulas": [{"formula": "HgTeO4", "space_group": "P2_1/c", "share_of_atoms": 0.667, "formation_energy_eV_per_atom": -0.825, "structure_is_by_analogy": true}, {"formula": "GeO2", "space_group": "P4_2/mnm", "share_of_atoms": 0.333, "formation_energy_eV_per_atom": -1.818, "structure_is_from": "the Materials Project"}], "energy_above_that_mixture_meV_per_atom": -18}, "structure": {"cell": {"a": 5.08, "c": 4.992}, "sites": [["Hg", "1a", 0, 0, 0], ["Ge", "1d", "1/3", "2/3", 0.5], ["Te", "1f", "2/3", "1/3", 0.5], ["O", "6l", 0.0046, 0.3776, 0.712]], "relaxed_in": "r²SCAN", "before_relaxation": {"source": "a calculated one, made by putting other elements into a structure from the Materials Project or the Crystallography Open Database and relaxing it with the learned potential PET-OMat", "space_group": "P312", "cell": {"a": 5.16, "c": 5.064}, "sites": [["Hg", "1a", 0, 0, 0], ["Ge", "1d", "1/3", "2/3", 0.5], ["Te", "1f", "2/3", "1/3", 0.5], ["O", "6l", 0.0045, 0.3787, 0.7128]]}}, "notes_on_the_results": {"notes": ["Through its 6 O, Hg shares corners with 6 Ge and 6 Te. Through its 6 O, Ge shares edges with 3 Te, and corners with 6 Hg. Through its 6 O, Te shares edges with 3 Ge, and corners with 6 Hg.", "The formation energy is relative to solid Hg, diamond Ge, trigonal Te and O₂ molecules.", "Another structure of this formula, one from Alexandria in space group P-31c, is level with the crystal, and has nearly the same volume.", "No moments survive from a start with parallel spins.", "The band gap is indirect, from a point near k = (0.66, −0.33, 0.14) to Γ. The least direct gap lies at Γ. Here k is in the reciprocal axes of the conventional cell."]}, "run_times": {"relaxation_and_ground_state": ["Our DFT code, r²SCAN single point, 3 runs (9 atoms): from 6 s (4×4×4 k-mesh) to 17 s (8×8×8 k-mesh) on 4 vCPUs, summing to 36 s.", "Our DFT code, r²SCAN relaxation (9 atoms, 96 k-points, 6 steps): 12 s on 4 vCPUs (Intel Xeon 6975P-C).", "Our DFT code, r²SCAN single point with band energies, 3 runs (9 atoms, 96 k-points): from 6 s (bands at 22 k-points) to 17 s (bands at 82 k-points) on 4 vCPUs (Intel Xeon), summing to 29 s.", "Our DFT code, r²SCAN+SOC single point with band energies (9 atoms, 4×4×4 k-mesh, bands at 9 k-points): 20 s on 4 vCPUs (Intel Xeon Platinum 8259CL).", "Together these used 6.5 vCPU-minutes."]}}